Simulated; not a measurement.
{"formula": "Ca2MgRhO6", "space_group": "C2/m", "property": "relaxed structure and formation energy", "method": {"name": "r²SCAN", "program": "dft", "known_error": "On oxides and halides in our tests, it missed measured formation enthalpies by 0.07 eV per atom and volumes by 1% on average. Its competing phases and elements may have used any of our builds. Put on one zero, their energies agreed within 0.13 meV per atom in nine of ten, but about one magnetic run in fifty ended in another state."}, "notes": ["A learned potential took the relaxation's first steps, and DFT finished it. No distortion of lower symmetry was looked for, except any that an order of spins or orbitals brings, so the crystal may be unstable against one.", "The hull is built from a list of measured and predicted phases of these elements, in the same method. Most of those were relaxed by a learned potential and then loosely by DFT, which in a few left the potential's cell as it was.", "In our tests the cohesive energies of 22 transition metals missed by 0.4 eV per atom on average, and a compound carries its elements' errors in proportion.", "A label such as O1 counts that element's sites, in the structure's order.", "The formation energy is relative to fcc Ca, hcp Mg, fcc Rh and O₂ molecules.", "Our list of phases has no other structure of this formula, so none was compared.", "Its gap is called direct or indirect in the zone of the magnetic cell, which is twice as large as the crystal's primitive cell and folds its bands.", "The calculation leaves out spin–orbit coupling, which is strong on Rh, and can change or remove the moments, and with them the order and any gap.", "r²SCAN can choose the wrong magnetic order, or give one to a crystal that really has none."], "caution": "Some of these results are doubtful; see the notes after them.", "values": {"formation_energy_eV_per_atom": -2.177, "energy_above_hull_meV_per_atom": 44, "cohesive_energy_eV_per_atom": 5.01, "band_gap_eV": 0.31, "gap_is_direct": false, "least_direct_gap_eV": 0.46, "density_g_per_cm3": 4.42, "volume_Å3_per_atom": 11.41, "magnetic_order": "antiferromagnetic", "kind_of_order_is_decided_in_this_method": true, "net_moment_μB_per_formula_unit": 0.0, "dimensions_of_bonding": 3, "is_polar": false, "nearest_neighbours_Å": {"Rh–O": 1.92, "Mg–O": 2.02, "Ca–O": 2.31}, "neighbours": {"Ca": "12 O (5 at 2.31 to 2.41 and 7 at 2.78 to 3.17 Å) [distorted CaO₁₂ cuboctahedron]", "Mg": "6 O (4 at 2.02 and 2 at 2.05 Å) [MgO₆ octahedron, angles 86 to 94°]", "Rh": "6 O at 1.92 Å [RhO₆ octahedron]", "O1": "1 Rh at 1.92 Å, 1 Mg at 2.05 Å and 3 Ca (1 at 2.31 and 2 at 2.78 Å)", "O2": "1 Rh at 1.92 Å, 1 Mg at 2.02 Å and 4 Ca (2 at 2.40 to 2.41 and 2 at 3.02 to 3.09 Å)"}, "shortest_distances_of_other_pairs_Å": {"Ca–Rh": 3.26, "Ca–Mg": 3.29, "Ca–Ca": 3.74, "Mg–Rh": 3.83}, "lowest_mixture_of_other_formulas": [{"formula": "Ca5Rh3O12", "space_group": "P-62m", "share_of_atoms": 0.667, "formation_energy_eV_per_atom": -2.113, "structure_is_from": "our own calculations"}, {"formula": "MgO", "space_group": "Fm-3m", "share_of_atoms": 0.2, "formation_energy_eV_per_atom": -2.973, "structure_is_from": "the Materials Project"}, {"formula": "CaO2", "space_group": "C2/c", "share_of_atoms": 0.1, "formation_energy_eV_per_atom": -2.161, "structure_is_from": "OQMD"}, {"formula": "O2", "space_group": "C2/m", "share_of_atoms": 0.033, "formation_energy_eV_per_atom": -0.028, "structure_is_from": "the Materials Project"}], "energy_above_that_mixture_meV_per_atom": 44}, "structure": {"cell": {"a": 9.363, "b": 5.431, "c": 5.482, "beta": 125.06}, "sites": [["Ca", "4i", 0.2491, 0, 0.7335], ["Mg", "2a", 0, 0, 0], ["Rh", "2d", 0, 0.5, 0.5], ["O", "4i", 0.2602, 0, 0.1663], ["O", "8j", 0.0521, 0.2543, 0.3112]], "relaxed_in": "r²SCAN", "before_relaxation": {"source": "a calculated one from the Alexandria database", "space_group": "C2/m", "cell": {"a": 9.479, "b": 5.522, "c": 5.55, "beta": 125.02}, "sites": [["Ca", "4i", 0.249, 0, 0.7302], ["Mg", "2a", 0, 0, 0], ["Rh", "2d", 0, 0.5, 0.5], ["O", "4i", 0.2594, 0, 0.1599], ["O", "8j", 0.0554, 0.2532, 0.3133]]}}, "notes_on_the_results": {"notes": ["Through its 12 O, Ca shares faces with 6 Ca, 4 Mg and 4 Rh, and corners with 12 Ca. Through its 6 O, Mg shares faces with 8 Ca, and corners with 6 Rh. Through its 6 O, Rh shares faces with 8 Ca, and corners with 6 Mg.", "In its magnetic order, a distortion shifts atoms by up to 0.02 Å, which is averaged out in the structure that is given.", "Without a U, the gap in r²SCAN of a compound with moments on an open d shell can be several times too narrow."]}, "run_times": {"relaxation_and_ground_state": ["The learned potential PET-MAD, first guess at the structure, which DFT may not use (10 atoms): 11 s on 4 vCPUs (AMD EPYC).", "r²SCAN single point, 3 runs (10 atoms): from 9 s (72 k-points, spin-polarised) to 16 s (6×6×6 k-mesh, spin-polarised, light settings) on 4 vCPUs (AMD EPYC), summing to 35 s.", "r²SCAN single point, 8 runs (spin-polarised): from 7 s (20 atoms, 108 k-points, light settings) to 21 s (20 atoms, 180 k-points) on 16 vCPUs (AMD EPYC), summing to 99 s.", "r²SCAN relaxation, 2 runs (spin-polarised): 18 s (10 atoms, 7×7×7 k-mesh, 6 steps) and 27 s (20 atoms, 180 k-points, 5 steps) on 16 vCPUs (AMD EPYC).", "r²SCAN single point with band energies, 2 runs (20 atoms, 180 k-points, spin-polarised): 23 s (bands at 51 k-points) and 47 s (bands at 276 k-points) on 16 vCPUs (AMD EPYC).", "Together these used 60 vCPU-minutes."]}}